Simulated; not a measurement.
{"formula": "CaCu3Fe2Sb2O12", "space_group": "Pn-3", "property": "orbital make-up of the electronic states", "method": {"name": "r²SCAN+U (U = 3 eV on Cu and 2.5 eV on Fe), with Löwdin's projections of the states", "program": "our DFT code", "known_error": "In our tests on eleven compounds of Cr to Ni, VASP's U, which acts on other orbitals than our DFT code's, gave the d states 1 to 9 points more of the valence edge, in one made the lowest empty state another band's, and moved the d states' centre up by up to 0.4 eV and the anion's p down by up to 0.6 in the five where those were compared, while another choice of orbitals often changes a share by 10 to 60% of itself."}, "notes": ["Our DFT code projects the states on free atoms' orbitals, made orthogonal by Löwdin's method, and our own script averages over energy, so counts and shares are approximate.", "A shell's centre is the mean energy of the middle 80% of its filled states, over all its element's atoms, and its marks are the means around their 10% and 90% points. Its count includes its share of the bonds, so a formally empty shell has one too.", "What a shell has below the lowest energy that is counted, as in the 2s bands of N, O and F, is left out, so its count can be short.", "Energies are from the valence-band top, and states are counted down to −12 eV, or −17 for Sb 5s. A shell may have gaps between its marks, so its centre is a mean and needn't be a level. Weight in a distant band can pull a mark far out, and the centre too.", "The U lowers the filled states of the shell that it acts on and raises the empty ones, so these figures depend on its size.", "The shares of the highest filled and the lowest empty state are means over any states that are degenerate with them. Those within 0.3 eV can differ, since a flatter band nearby can outweigh that state.", "The rest of the states lies in shells that aren't named, such as most elements' outer s, or in no orbital, as between the atoms. Most metals' empty p shells aren't projected on, so their neighbours' counts and shares take in part of that weight.", "The empty d shell of Ca is projected on for the shares, and not for the counts.", "The d shell of Ca is wide enough to take in part of the neighbours' states, so its weight in the filled states can be too high.", "These states are calculated without spin–orbit coupling, which would split Sb 5p.", "The remaining notes are on the crystal's structure and ground state.", "In our tests on ten oxides and oxychlorides of divalent Cu, the gap in r²SCAN with a U missed measured ones by 0.4 eV on average, and was from 1.0 too narrow to 0.4 too wide.", "r²SCAN+U can choose the wrong magnetic order, or give one to a crystal that really has none.", "Where Cu is beyond divalent, the gap and the moments can be false: r²SCAN with a U gave both to LaCuO₃, whose films are paramagnetic metals (Wang et al., arXiv:2504.07369, 2025)."], "caution": "The crystal's structure or ground state is in some doubt; see the notes after the results.", "values": {"filled_shells": {"Cu 3d": {"electrons_per_atom": 9.2, "centre_eV": -3.28, "lower_mark_eV": -5.3, "upper_mark_eV": -1.5}, "Fe 3d": {"electrons_per_atom": 5.6, "centre_eV": -5.83, "lower_mark_eV": -7.1, "upper_mark_eV": -1.9}, "Sb 5s": {"electrons_per_atom": 0.7, "centre_eV": -8.49, "lower_mark_eV": -8.9, "upper_mark_eV": -5.2}, "Sb 5p": {"electrons_per_atom": 1.1, "centre_eV": -5.14, "lower_mark_eV": -6.7, "upper_mark_eV": -2.4}, "O 2p": {"electrons_per_atom": 5.2, "centre_eV": -2.88, "lower_mark_eV": -6.1, "upper_mark_eV": -0.7}}, "shares_within_0.3_eV_of_the_valence_band_top_percent": {"O 2p": 74, "Cu 3d": 16, "Fe 3d": 5, "Sb 5p": 1, "the rest": 4}, "shares_within_0.3_eV_of_the_conduction_band_bottom_percent": {"Cu 3d": 49, "O 2p": 24, "Fe 3d": 20, "Sb 5s": 2, "Sb 5p": 1, "the rest": 4}, "shares_of_the_highest_filled_state_percent": {"O 2p": 79, "Cu 3d": 18, "the rest": 3}, "shares_of_the_lowest_empty_state_percent": {"Fe 3d": 76, "Sb 5s": 11, "O 2p": 7, "the rest": 6}, "other_spins_edge_below_the_valence_band_top_eV": 0.1, "other_spins_edge_above_the_conduction_band_bottom_eV": 0.16, "top_and_bottom_have_opposite_spins": false}, "structure": {"origin_choice": 2, "cell": {"a": 7.509}, "sites": [["Ca", "2a", 0.25, 0.25, 0.25], ["Cu", "6d", 0.25, 0.75, 0.75], ["Fe", "4b", 0, 0, 0], ["Sb", "4c", 0.5, 0.5, 0.5], ["O", "24h", 0.0551, 0.5745, 0.7524]], "relaxed_in": "r²SCAN+U (U = 3 eV on Cu and 2.5 eV on Fe)", "starting_structure": "a calculated one from the Materials Project"}, "ground_state": {"method": "r²SCAN+U", "program": "our DFT code", "energy_above_hull_meV_per_atom": 9, "magnetic_order": "ferrimagnetic"}, "notes_on_the_results": {"notes": ["The remaining notes are on the crystal's structure and ground state.", "The electrons with a U may settle in several states, and this is the lowest that a search found in this cell."]}, "run_times": {"this_property": ["Our DFT code, r²SCAN+U single point with density of states, 2 runs (40 atoms, 4×4×4 k-mesh, 8×8×8 k-mesh for the density of states, spin-polarised): 1.7 to 1.9 min each on 16 vCPUs (AMD EPYC).", "Of these, the runs added for the analysis of the shells (methods run: r²SCAN+U) used 30 vCPU-minutes.", "Of these, the runs added for the analysis of the band edges (methods run: r²SCAN+U) used 27 vCPU-minutes.", "A calculation may also rest on runs that weren't added for it."]}}